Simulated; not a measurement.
{"formula": "Na3Ga3Te2O12", "space_group": "Ia-3d", "property": "Bader charges", "method": {"name": "r²SCAN, with Bader's analysis of the density", "program": "our DFT code", "known_error": "In our tests on over 100 crystals, our DFT code's and VASP's mean charges of an element differed by 0.01 e in the median, and by about 0.3 e at most, in perchlorates, where our DFT code's match a calculation with all the electrons."}, "notes": ["A Bader charge is not an oxidation state: in a salt it's usually smaller, and in an alloy it also counts how the atoms share the space.", "Our own script averages the atoms' charges, and gives any maximum of the density on a bond between two like atoms of a non-metal or metalloid to those atoms.", "The values leave out spin–orbit coupling.", "The remaining notes are on the crystal's structure and ground state.", "The gap in r²SCAN is typically 20 to 30% too narrow, by our tests."], "values": {"mean_charges_e": {"Na": 0.89, "Ga": 1.97, "Te": 3.52, "O": -1.3}, "mean_basin_volumes_Å3": {"Na": 7.8, "Ga": 8.8, "Te": 8.3, "O": 14.2}}, "structure": {"cell": {"a": 12.372}, "sites": [["Na", "24c", 0.125, 0, 0.25], ["Ga", "24d", 0.375, 0, 0.25], ["Te", "16a", 0, 0, 0], ["O", "96h", 0.0304, 0.0465, 0.6451]], "relaxed_in": "r²SCAN", "starting_structure": "a calculated one from the Materials Project"}, "ground_state": {"method": "r²SCAN", "program": "our DFT code", "energy_above_hull_meV_per_atom": 0, "magnetic_order": "none"}, "run_times": {"this_property": ["Our DFT code, r²SCAN single point with Bader charges (80 atoms, 4×4×4 k-mesh): 77 s on 16 vCPUs (Intel Xeon)."]}}